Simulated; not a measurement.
{"formula": "CuMnTaO6", "space_group": "P4_2nm", "property": "relaxed structure and formation energy", "method": {"name": "r²SCAN+U (U = 1.7 eV on Mn)", "program": "dft", "known_error": "On oxides and halides with a U in our tests, it missed measured formation enthalpies by 0.03 eV per atom and volumes by 1% on average. Its competing phases and elements may have used any of our builds. Put on one zero, their energies agreed within 0.13 meV per atom in nine of ten, but about one magnetic run in fifty ended in another state."}, "notes": ["A learned potential took the relaxation's first steps, and DFT finished it. No distortion of lower symmetry was looked for, except any that an order of spins or orbitals brings, so the crystal may be unstable against one.", "The values with spin–orbit coupling rest on a further run, with no atom moved and the spins started along c. All the others leave it out.", "The hull is built from a list of measured and predicted phases of these elements, in the same method. Most of those were relaxed by a learned potential and then loosely by DFT, which in a few left the potential's cell as it was.", "The energies of the metals with a U, and of O₂, F₂ and Cl₂, each have a shift that is fitted to measured formation enthalpies.", "A label such as O1 counts that element's sites, in the structure's order.", "The formation energy is relative to fcc Cu, Mn's fitted energy, bcc Ta and O₂'s fitted energy.", "Our list of phases has no other structure of this formula, so none was compared.", "r²SCAN binds monovalent Cu in oxides too weakly against divalent Cu and the metal, by about 0.1 eV for each Cu atom in our test against measurement. So it makes Cu₂O unstable against CuO and Cu, though the real one is stable.", "Its gap is called direct or indirect in the zone of the magnetic cell, which is twice as large as the crystal's primitive cell and folds its bands.", "r²SCAN+U can choose the wrong magnetic order, or give one to a crystal that really has none."], "caution": "Some of these results are doubtful; see the notes after them.", "values": {"formation_energy_eV_per_atom": -1.996, "energy_above_hull_meV_per_atom": 54, "band_gap_eV": 0.69, "gap_is_direct": false, "least_direct_gap_eV": 0.71, "density_g_per_cm3": 7.12, "volume_Å3_per_atom": 10.25, "magnetic_order": "antiferromagnetic", "kind_of_order_is_decided_in_this_method": true, "net_moment_μB_per_formula_unit": 0.0, "formation_energy_with_spin_orbit_eV_per_atom": -1.995, "band_gap_with_spin_orbit_eV": 0.68, "dimensions_of_bonding": 3, "is_polar": true, "nearest_neighbours_Å": {"Mn–O": 1.88, "Ta–O": 1.95, "Cu–O": 1.96}, "neighbours": {"Cu": "6 O (2 at 1.96, 2 at 1.98 and 2 at 2.01 Å) [CuO₆ octahedron, angles 77 to 100°]", "Mn": "6 O (2 at 1.88, 2 at 1.90 and 2 at 1.91 Å) [MnO₆ octahedron, angles 81 to 99°]", "Ta": "6 O (2 at 1.95, 2 at 1.98 and 2 at 1.99 Å) [TaO₆ octahedron, angles 78 to 98°]", "O1": "1 Mn at 1.91 Å, 1 Ta at 1.98 Å and 1 Cu at 1.98 Å", "O2": "1 Mn at 1.88 Å, 1 Cu at 1.96 Å and 1 Ta at 1.99 Å", "O3": "1 Mn at 1.90 Å, 1 Ta at 1.95 Å and 1 Cu at 2.01 Å"}, "shortest_distances_of_other_pairs_Å": {"Cu–Ta": 2.95, "Cu–Mn": 2.96, "Mn–Ta": 2.99}, "lowest_mixture_of_other_formulas": [{"formula": "Ta2O5", "space_group": "C2/c", "share_of_atoms": 0.389, "formation_energy_eV_per_atom": -3.196, "structure_is_by_analogy": true}, {"formula": "MnO2", "space_group": "P4_2/mnm", "share_of_atoms": 0.333, "formation_energy_eV_per_atom": -1.836, "structure_is_from": "the Materials Project"}, {"formula": "Cu3O4", "space_group": "P2_1/c", "share_of_atoms": 0.259, "formation_energy_eV_per_atom": -0.753, "structure_is_by_analogy": true}, {"formula": "O2", "share_of_atoms": 0.018}], "energy_above_that_mixture_meV_per_atom": 54}, "structure": {"cell": {"a": 4.555, "c": 8.892}, "sites": [["Cu", "2a", 0, 0, 0], ["Mn", "2a", 0, 0, 0.3328], ["Ta", "2a", 0, 0, 0.6686], ["O", "4c", 0.193, 0.193, 0.4958], ["O", "4c", 0.1905, 0.1905, 0.1723], ["O", "4c", 0.2058, 0.2058, 0.8302]], "relaxed_in": "r²SCAN+U (U = 1.7 eV on Mn)", "before_relaxation": {"source": "a calculated one from the Alexandria database", "space_group": "P4_2nm", "cell": {"a": 4.638, "c": 9.001}, "sites": [["Cu", "2a", 0, 0, 0], ["Mn", "2a", 0, 0, 0.333], ["Ta", "2a", 0, 0, 0.6684], ["O", "4c", 0.19, 0.19, 0.4966], ["O", "4c", 0.1913, 0.1913, 0.171], ["O", "4c", 0.204, 0.204, 0.8299]]}}, "notes_on_the_results": {"notes": ["Through its 6 O, Cu shares edges with 1 Mn and 1 Ta, and corners with 4 Mn and 4 Ta. Through its 6 O, Mn shares edges with 1 Cu and 1 Ta, and corners with 4 Cu and 4 Ta. Through its 6 O, Ta shares edges with 1 Cu and 1 Mn, and corners with 4 Cu and 4 Mn.", "In its magnetic order, a distortion shifts atoms by up to 0.01 Å, which is averaged out in the structure that is given.", "Occupations of the d shells' natural orbitals, out of 1 for each spin, with U = 1.7 eV on Mn: Mn, majority 0.99 × 3, 0.48, 0.47 and minority 0.33, 0.31, 0.14 × 2, 0.10.", "The crystal has moments on Cu, which has no U, and in our tests on such compounds the gap in r²SCAN+U was typically a third of HSE06's."]}, "run_times": {"relaxation_and_ground_state": ["The learned potential PET-OMat, first guess at the structure, which DFT may not use (18 atoms): 11 s on 4 vCPUs (Intel Xeon).", "r²SCAN+U single point, 13 runs (18 atoms): from 22 s to 59 s (both of those: 75 k-points, spin-polarised) on 4 vCPUs (Intel Xeon), summing to 8.8 min.", "r²SCAN+U single point, 19 runs (spin-polarised): from 8 s (18 atoms, 150 k-points, light settings) to 79 s (36 atoms, 256 k-points) on 16 vCPUs, summing to 8.8 min.", "r²SCAN+U search for the lowest filling of the orbitals (18 atoms, 18 k-points, spin-polarised, light settings): 3.7 min on 4 vCPUs (Intel Xeon).", "r²SCAN+U relaxation, 3 runs (spin-polarised): from 16 s (18 atoms, 192 k-points, 6 steps) to 39 s (36 atoms, 60 k-points, 6 steps) on 16 vCPUs, summing to 92 s.", "r²SCAN+U single point with band energies, 3 runs (36 atoms, spin-polarised): from 37 s (32 k-points, bands at 14 k-points) to 3.6 min (256 k-points, bands at 113 k-points) on 16 vCPUs (Intel Xeon), summing to 6.6 min.", "r²SCAN+U+SOC single point with band energies (36 atoms, 32 k-points, bands at 14 k-points): 43 s on 16 vCPUs (AMD EPYC).", "Together these used 5.5 vCPU-hours."]}}